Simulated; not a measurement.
{"formula": "Ba4La2Ti3Nb2O18", "space_group": "R-3m", "property": "elastic stiffness", "method": {"name": "r²SCAN, from the stresses under small strains with the atoms relaxed, at 0 K", "program": "dft", "known_error": "In our tests of r²SCAN on semiconductors and insulators without moments, the bulk modulus was typically 6% from the measured one (167 crystals), and the shear modulus 4%, mostly too high (57)."}, "notes": ["The remaining notes are on the crystal's structure and ground state.", "The gap in r²SCAN is typically 20 to 30% too narrow, by our tests."], "caution": "Some of these results are doubtful; see the notes after them.", "structure": {"cell": {"a": 5.668, "c": 41.591}, "sites": [["Ba", "6c", 0, 0, 0.1879], ["Ba", "6c", 0, 0, 0.3603], ["La", "6c", 0, 0, 0.0852], ["Ti", "3a", 0, 0, 0], ["Ti", "6c", 0, 0, 0.2778], ["Nb", "6c", 0, 0, 0.4468], ["O", "18h", 0.1627, 0.8373, 0.1333], ["O", "18h", 0.163, 0.837, 0.9717], ["O", "18h", 0.1645, 0.8355, 0.2523]], "relaxed_in": "r²SCAN", "starting_structure": "a calculated one from the Materials Project"}, "values": {"bulk_modulus_GPa": null, "shear_modulus_GPa": null, "young_modulus_GPa": null, "poisson_ratio": null, "elastically_stable": null, "elastic_constants_GPa": null, "density_g_per_cm3": 6.22}, "ground_state": {"method": "r²SCAN", "program": "dft", "energy_above_hull_meV_per_atom": 22, "magnetic_order": "none"}, "notes_on_the_results": {"notes": ["A strain of about 1% moves atoms by up to 0.19 Å, too far for the stresses to be taken as linear in it, so there are no reliable elastic constants. The crystal is very soft along that motion, or unstable. Atoms of the site O3, counting that element's sites in the structure's order, move furthest, one of them roughly along [1−10], under the strain ε₃ = +1%, ε₄ = +0.8%, ε₅ = −1.3% (x along a and y in the plane of a and b).", "A linear fit to the stresses all the same gives, in GPa, C₁₁ = 266, C₁₂ = 86.3, C₁₃ = 68.7, C₃₃ = 205, C₄₄ = 9.2, C₁₄ = 1.2 (atoms relaxed under strains of about 1%, x along a and y in the plane of a and b). Hill's mean of those gives a bulk modulus of 130 GPa and a shear modulus of 37.9 GPa. These numbers may be far off, and don't count as results."]}, "run_times": {"this_property": ["r²SCAN relaxation in a fixed cell for the elastic constants, 4 runs (29 atoms, 50 k-points): from 1.9 min (10 steps) to 5.9 min (12 steps) on 4 vCPUs, summing to 13 min."]}}